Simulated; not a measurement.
{"formula": "Ca2Ag2F7", "space_group": "C2/m", "property": "magnetic ordering temperature, exchange couplings and magnons", "method": {"name": "r²SCAN linear response, with a classical Monte Carlo", "program": "The DFT code and UppASD 6.0.2"}, "notes": ["These values belong to the calculated collinear order, which may well not be the real one, and another order would have others.", "The spins are turned slightly, with all the electrons free to relax, and the energy is mapped on E = −Σ J e·e over pairs of unit vectors, so a positive J favours parallel spins.", "The Curie–Weiss temperature is much rougher than an ordering temperature, and can have the wrong sign where couplings compete.", "A coupling's neighbours are the number of such pairs that an atom of its first site has, on average.", "The remaining notes are on the crystal's structure and ground state.", "Without a U, r²SCAN can turn an insulating oxide or halide with moments into a metal.", "r²SCAN can give a metal moments that are too large, or that the real one lacks, and can choose the wrong order."], "caution": "Some of these results are doubtful; see the notes after them.", "structure": {"cell": {"a": 8.106, "b": 7.384, "c": 5.498, "beta": 96.14}, "sites": [["Ag", "4g", 0, 0.2412, 0], ["Ca", "4i", 0.274, 0, 0.5033], ["F", "2c", 0, 0, 0.5], ["F", "4i", 0.4788, 0, 0.254], ["F", "8j", 0.2221, 0.2449, 0.2431]], "relaxed_in": "r²SCAN", "starting_structure": "a calculated one from the Alexandria database"}, "values": {"curie_temperature_K": 51, "mean_field_temperature_K": 134, "curie_weiss_temperature_K": 134, "model_keeps_the_order": true, "magnon_bandwidth_meV": 295, "spin_wave_stiffness_meV_Å2": 157, "exchange_stiffness_pJ_per_m": 0.38, "mean_spins_with_what_they_induce_μB": {"Ag": 0.5}, "chief_couplings": [{"pair": "Ag–Ag", "distance_Å": 3.56, "neighbours": 1, "J_meV": 22.8}, {"pair": "Ag–Ag", "distance_Å": 3.82, "neighbours": 1, "J_meV": 3.4}, {"pair": "Ag–Ag", "distance_Å": 4.06, "neighbours": 2, "J_meV": 4.8}, {"pair": "Ag–Ag", "distance_Å": 5.48, "neighbours": 4, "J_meV": -0.42}, {"pair": "Ag–Ag", "distance_Å": 6.55, "neighbours": 2, "J_meV": 0.15}]}, "ground_state": {"method": "r²SCAN", "program": "dft", "energy_above_hull_meV_per_atom": 107, "magnetic_order": "ferromagnetic", "kind_of_order_is_decided_in_this_method": false}, "notes_on_the_results": {"notes": ["An oxide or a halide without a gap is often a false metal, whose couplings can be far from the real crystal's.", "In this calculation it is a metal. Divalent silver is like divalent copper, for which KCuF₃ came out over four times too warm, and it has hardly been tested here.", "All of one atom's couplings add up to: Ag +34.7 meV. The model fades them out between 12 and 24 Å, and each sum is of the faded ones, though the chief couplings are given whole.", "In the model this order is stable against every small turn, so no spiral, canting or other order lies lower.", "Moments this small change their size as they turn, which the model leaves out, so the temperatures may be wrong by a factor of two or more.", "The magnons are from linear spin-wave theory without anisotropy. Their stiffness is the geometric mean of three principal values that run from 36 to 360 meV Å². The higher magnons would be broadened by the electrons' spin flips. The model holds these small moments at a fixed size, so its magnons may be far off.", "The response is on a k-mesh of 540 points, with a smearing of 0.1 eV. The DFT code warned that this smearing is too wide for a gap on that mesh, so the couplings may be far from those at 0 K.", "A metal's distant couplings converge slowly. In our test on 142 metals of up to 16 atoms, by the force theorem, a k-mesh 1.5 times as fine, with the couplings faded out by 36 Å, changed the mean-field temperature by a median 1%. It changed those stiffnesses and magnon speeds that we would give as values by a median 3%, and one in ten by over 14%, and it reversed the order's stability against small turns in 9 of the metals.", "The remaining notes are on the crystal's structure and ground state.", "The magnetic order is undecided, since the lowest states are too close to rank with confidence."]}, "run_times": {"this_property": ["r²SCAN single point (11 atoms, 96 k-points, spin-polarised, light settings): 14 s on 4 vCPUs (AMD EPYC).", "r²SCAN single point with exchange couplings (11 atoms, 540 k-points, spin-polarised): 4.4 min on 8 vCPUs (Intel Xeon).", "UppASD, classical Heisenberg Monte Carlo temperature scan with the model's ground state and spin waves (2 spins and 694 couplings per cell, supercells of some thousands of spins): 1.9 min on 2 vCPUs (AMD EPYC).", "Together these used 40 vCPU-minutes."]}}